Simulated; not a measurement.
{"formula": "Pa2AmO6", "space_group": "P-3m1", "property": "electric field gradients and quadrupole couplings", "method": {"name": "r²SCAN", "program": "dft", "known_error": "In our tests on 74 crystals, none a known magnet or with a U, 83 quadrupole couplings lay typically 10% from the measured ones, but small ones can be far off, and in four salts with nearly degenerate d orbitals Fe's Mössbauer splittings were mostly 1.6 to 3 times too large."}, "notes": ["The gradients are for atoms at rest. Vzz is the tensor's principal value of largest size. A coupling is the size of eQVzz/h, for the isotope's tabulated quadrupole moment Q (Stone, IAEA, INDC(NDS)-0833, 2021). A site's number counts its element's sites in the structure's order.", "Spin–orbit coupling is left out, which can move the gradients at and beside Pa and Am. In our tests it moved some heavy elements' by next to nothing, and Bi's in Bi₂Se₃ by over half.", "The gradients are those of the magnetic state, whose order, uneven filling of the orbitals or slight distortion can give a site a gradient or an asymmetry that the structure's symmetry forbids. Where it makes a site's atoms differ, the largest is given. An NQR line leaves out the hyperfine field of that order, which would split it.", "The remaining notes are on the crystal's structure and ground state.", "Nearly all the compounds of Am from which the hull is built are copies of like elements' compounds, so a missing competing phase is likelier than usual.", "Few compounds of Pa have been made, so a missing competing phase is likelier than usual.", "A partly filled 5f shell has several states in r²SCAN, and a calculation can end in one that is up to 0.1 eV per atom above the lowest, with another gap and another ranking of the magnetic orders. In our tests against measurement, r²SCAN bound trivalent americium too weakly, by about 0.8 eV for each Am atom, and tetravalent by 0.4. So it can make americium divalent where it really isn't.", "The ground state's moments on americium are the spins alone, without the orbital moments that spin–orbit coupling brings. In trivalent americium, the usual kind, the orbital moment cancels the spin, so americium may really have no moment.", "r²SCAN can give a metal moments that are too large, or that the real one lacks, and can choose the wrong order."], "caution": "The crystal's structure or ground state is in some doubt; see the notes after the results.", "structure": {"cell": {"a": 3.897, "c": 9.343}, "sites": [["Pa", "2d", "1/3", "2/3", 0.3316], ["Am", "1a", 0, 0, 0], ["O", "2c", 0, 0, 0.2693], ["O", "2d", "1/3", "2/3", 0.1028], ["O", "2d", "1/3", "2/3", 0.5823]], "relaxed_in": "r²SCAN", "starting_structure": "a guess, made by putting other elements into another crystal's structure, with its cell estimated from like compounds, by learned potentials and a fit to DFT's volumes"}, "values": {"sites": {"Pa": {"Vzz_1e21_V_per_m2": null}, "Am": {"Vzz_1e21_V_per_m2": null}, "O1": {"Vzz_1e21_V_per_m2": -0.39, "asymmetry": 0.03, "Vzz_axis": "along c (towards a neighbouring Am)", "isotope": "17O", "quadrupole_coupling_size_MHz": 0.242, "highest_NQR_line_MHz": 0.073}, "O2": {"Vzz_1e21_V_per_m2": -0.74, "asymmetry": 0.04, "Vzz_axis": "along c (towards a neighbouring Pa)", "isotope": "17O", "quadrupole_coupling_size_MHz": 0.456, "highest_NQR_line_MHz": 0.137}, "O3": {"Vzz_1e21_V_per_m2": 0.6, "asymmetry": 0.05, "Vzz_axis": "along c (towards a neighbouring Pa)", "isotope": "17O", "quadrupole_coupling_size_MHz": 0.37, "highest_NQR_line_MHz": 0.111}}}, "ground_state": {"method": "r²SCAN", "program": "dft", "energy_above_hull_meV_per_atom": 6, "magnetic_order": "antiferromagnetic"}, "notes_on_the_results": {"notes": ["In 10²¹ V/m², Vzz comes out as −12.5 (asymmetry 0.04) at Pa and +8.83 (asymmetry 0.17) at Am. That isn't given as a value, since the f shell may be partly filled, and this calculation can't be relied on for which of its orbitals are filled.", "By Löwdin's projections, O1's p orbital along the axis of Vzz holds 1.62 electrons, and the two across it 1.59 each on average; O2's p orbital along the axis of Vzz holds 1.59 electrons, and the two across it 1.61 each on average; O3's p orbital along the axis of Vzz holds 1.59 electrons, and the two across it 1.60 each on average. These counts move charge from anions to cations, so they compare only between sites with like neighbours, and to about 0.03 electron. In our tests an imbalance of under 0.2 electron followed the gradient poorly.", "The remaining notes are on the crystal's structure and ground state.", "r²SCAN puts the filled 5f levels of protactinium and americium too high and the empty ones too low, which can close a gap. Such salts are usually insulators, so the real crystal may well have a gap.", "Spin–orbit coupling takes the ground state's density of states at the Fermi level from 0.50 to 0.82 per eV per atom. So large a change may come from a sharp peak, and is then unreliable."]}, "run_times": {"this_property": ["r²SCAN single point with electric field gradients, 2 runs (18 atoms, spin-polarised): 3.0 min (405 k-points) and 3.9 min (800 k-points) on 16 vCPUs.", "r²SCAN single point (18 atoms, 576 k-points, spin-polarised): 3.5 min on 16 vCPUs (Intel Xeon).", "Together these used 2.8 vCPU-hours."]}}